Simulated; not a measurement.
{"formula": "Ag3BO3", "space_group": "R-3c", "property": "point defect", "of": {"defect": "N on O's site"}, "method": {"name": "HSE06 supercell at one k-point, with the atoms held where r²SCAN left them after a search in PBEsol, and corrected for its size, with a higher spin's energy counted from its closed shell's by a second code", "program": "VASP 6.6.1, with our DFT code for the band gap and the permittivities, our DFT code for the energy of a higher spin against its closed shell, and pydefect 0.10.1 for the correction", "known_error": "Only two deep acceptors' levels were checked, which were 0.06 and 0.13 eV deeper than measured. None of those checks against measurement had a state whose energy was counted from its closed shell's by a second code, as one is here."}, "notes": ["Charges from +1 to −1 were calculated, in a supercell of 56 atoms whose images lie 9.9 Å apart. There, at one mean-value k-point, away from Γ, VASP relaxed eight defect structures with PBEsol, and then, with r²SCAN, the best at each charge that the defect held. A relaxation stops, often at its first step in the second functional, once it is predicted to gain under 4 meV more in the first or 8 meV in the second, and that gain is counted. One that runs out of steps may have up to 50 meV left. The size correction (after Kumagai and Oba) uses a static permittivity of 9.0 to 14.2 by axis.", "The remaining notes are on the crystal's structure and ground state.", "r²SCAN puts Cu's and Ag's filled d levels too high, so such a compound's gap is typically 0.8 to 1.5 eV too narrow, and can close."], "caution": "Some of these results are doubtful; see the notes after them.", "structure": {"cell": {"a": 9.93, "c": 13.399}, "sites": [["Ag", "36f", 0.0025, 0.4945, 0.1232], ["B", "12c", 0, 0, 0.1252], ["O", "36f", 0.0093, 0.143, 0.1247]], "relaxed_in": "r²SCAN", "starting_structure": "a measured one from the Crystallography Open Database"}, "values": {"host_band_gap_eV": 2.21, "stable_charges": [1, 0, -1], "transition_levels": [{"charges": "+1/0", "above_valence_band_eV": null, "below_conduction_band_eV": null}, {"charges": "0/-1", "above_valence_band_eV": 1.42, "below_conduction_band_eV": 0.79}]}, "ground_state": {"method": "r²SCAN", "program": "our DFT code", "energy_above_hull_meV_per_atom": 0, "magnetic_order": "none"}, "notes_on_the_results": {"notes": ["VASP then ran HSE06 on four of the defect's structures and on the perfect cell, with the atoms held. Those are the states that were stable in r²SCAN or might become so, and the hybrid hasn't tested any other charge. The valence-band top is the perfect cell's highest level, moved by r²SCAN's step from its k-point to the true top, and the gap of 2.2 eV is HSE06's by our DFT code.", "As the Fermi level rises through the gap, the defect's charge goes from +1 to 0, then −1. (0/−1) lies 1.42 eV above the valence-band top and 0.79 eV below the conduction-band bottom.", "At a charge of −1, it has 1 B at 1.44 Å and 2 Ag at 2.09 Å, where O had 1 B at 1.38 Å and 2 Ag at 2.13 Å. At a charge of 0, with one unpaired electron and 58% of the atoms' spin on one N, it has 1 B at 1.46 Å and 2 Ag at 2.07 Å, where O had 1 B at 1.38 Å and 2 Ag at 2.13 Å. At a charge of +1, with two unpaired electrons and 40% of the atoms' spin on one N, it has 1 B at 1.47 Å and 2 Ag at 2.08 Å, where O had 1 B at 1.38 Å and 2 Ag at 2.13 Å.", "Where a closed shell's last filled and first empty orbitals lay close in energy and were at least partly localised, our DFT code relaxed it in r²SCAN both without spin and as a triplet. For the charge of +1, where they lay 0.28 eV apart, the triplet lies 0.73 eV higher than the closed shell once the spread carriers have moved with the band edges (no higher or lower before). So the spin at +1 is unsure in r²SCAN. Our DFT code then ran HSE06 on both spins, each held at its own structure in r²SCAN. The higher spin's energy is VASP's for the closed shell plus our DFT code's difference, and its atoms' spins are our DFT code's, by Hirshfeld's partition. In HSE06 the triplet at +1 is 0.09 eV lower than the closed shell, and takes its place. That is too near for HSE06 to settle the spin. At the closed shell's structure instead, the triplet lies 0.02 eV higher than the closed shell. No state with opposed spins and no net moment was sought.", "At a charge of +1, HSE06 leaves a force of 0.8 eV/Å, net of any in the perfect cell, on an atom, so that state might gain up to some tenths of an eV by relaxing.", "Each charge's spin was chosen at a k-point that splits degenerate levels, and in PBEsol unless another came close there or a triplet was run as above, so a higher one may be the true one. Only the nearest neighbours are listed, so longer bonds may be left out.", "The level (+1/0) lies so near the valence-band top that the charge +1 may not be stable.", "With two or more holes, this defect may have a lower structure than the search found, since the atoms around it can then bond or move in more ways than were tried. So the values that this is likeliest to change aren't given, and the others are for the structures that were found."]}, "run_times": {"this_property": ["Our DFT code, r²SCAN single point (28 atoms, 32 k-points): 12 s on 4 vCPUs (AMD EPYC).", "Our DFT code, HSE06 single point with band energies (28 atoms, 50 k-points, bands at 2 k-points): 3.4 min on 16 vCPUs (AMD EPYC).", "Our DFT code, r²SCAN single point with band energies (28 atoms, 54 k-points, bands at 4 k-points): 17 s on 4 vCPUs (AMD EPYC).", "Our DFT code, r²SCAN DFPT Γ-point phonons, permittivity and Born charges with their ground state (28 atoms, 80 k-points, further k-points of its own for the field's response): 3.0 min on 16 vCPUs (AMD EPYC).", "pydefect, finite-size charge corrections, 21 runs: 2 to 4 s each on 4 vCPUs (AMD EPYC), summing to 61 s.", "Our DFT code, r²SCAN relaxation of a supercell's atoms, to compare its spins, 2 runs (56 atoms, 1 k-point): 85 s (2 steps) and 5.8 min (spin-polarised, 5 steps) on 4 vCPUs (Intel Xeon).", "Our DFT code, HSE06 single point of a supercell, to compare its spins, 3 runs (56 atoms, 1 k-point): from 3.2 min (spin-polarised) to 5.7 min on 4 vCPUs (Intel Xeon), summing to 12 min.", "Its runs, timed or not, include those on the perfect crystal, and the semilocal search for the defect's structures."]}}